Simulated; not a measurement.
{"formula": "MnPd4Sb", "space_group": "C2/m", "property": "electric field gradients and quadrupole couplings", "method": {"name": "r²SCAN", "program": "our DFT code", "known_error": "In our tests on 74 crystals, none a known magnet or with a U, 83 quadrupole couplings lay typically 10% from the measured ones, but small ones can be far off, and in four salts with nearly degenerate d orbitals Fe's Mössbauer splittings were mostly 1.6 to 3 times too large."}, "notes": ["The gradients are for atoms at rest. Vzz is the tensor's principal value of largest size. A coupling is the size of eQVzz/h, for the isotope's tabulated quadrupole moment Q (Stone, IAEA, INDC(NDS)-0833, 2021). A site's number counts its element's sites in the structure's order.", "Spin–orbit coupling is left out, which can move the gradients at and beside Sb. In our tests it moved some heavy elements' by next to nothing, and Bi's in Bi₂Se₃ by over half.", "The gradients are those of the magnetic state, whose order, uneven filling of the orbitals or slight distortion can give a site a gradient or an asymmetry that the structure's symmetry forbids. Where it makes a site's atoms differ, the largest is given. An NQR line leaves out the hyperfine field of that order, which would split it.", "The remaining notes are on the crystal's structure and ground state.", "r²SCAN can give a metal moments that are too large, or that the real one lacks, and can choose the wrong order."], "caution": "Some of these results are doubtful; see the notes after them.", "structure": {"cell": {"a": 4.619, "b": 9.034, "c": 4.623, "beta": 99.06}, "sites": [["Mn", "2a", 0, 0, 0], ["Pd", "4g", 0, 0.3402, 0], ["Pd", "4h", 0, 0.1586, 0.5], ["Sb", "2d", 0, 0.5, 0.5]], "relaxed_in": "r²SCAN", "starting_structure": "a calculated one from the Alexandria database"}, "values": {"sites": {"Mn": {"Vzz_1e21_V_per_m2": 1.23, "asymmetry": 0.22, "isotope": "55Mn", "quadrupole_coupling_size_MHz": 9.79, "highest_NQR_line_MHz": 2.91}, "Pd1": {"Vzz_1e21_V_per_m2": 3.54, "asymmetry": 0.53, "isotope": "105Pd", "quadrupole_coupling_size_MHz": 56.5, "highest_NQR_line_MHz": 16.2}, "Pd2": {"Vzz_1e21_V_per_m2": 2.36, "asymmetry": 0.03, "isotope": "105Pd", "quadrupole_coupling_size_MHz": 37.6, "highest_NQR_line_MHz": 11.3}, "Sb": {"Vzz_1e21_V_per_m2": 3.73, "asymmetry": 0.39, "Vzz_axis": "along b", "isotope": "121Sb", "quadrupole_coupling_size_MHz": 49.0, "highest_NQR_line_MHz": 14.3}}}, "ground_state": {"method": "r²SCAN", "program": "our DFT code", "energy_above_hull_meV_per_atom": 48, "magnetic_order": "antiferromagnetic"}, "notes_on_the_results": {"notes": ["By Löwdin's projections, Sb's p orbital along the axis of Vzz holds 1.11 electrons, and the two across it 1.16 each on average. These counts move charge from anions to cations, so they compare only between sites with like neighbours, and to about 0.03 electron. In our tests an imbalance of under 0.2 electron followed the gradient poorly.", "The gradient at Pd1 and Pd2 is what is left of large parts that cancel. In our repeats of gradients over 0.3 × 10²¹ V/m² that passed our other checks, our DFT code's and VASP's sizes differed by over a quarter at 3 of 36 sites of Pd and 12 of 55 of Pt.", "At Mn, Pd1 and Pd2, a coarser mesh of k-points may change the gradient by up to a quarter, or by 0.04 × 10²¹ V/m² where it is small."]}, "run_times": {"this_property": ["Our DFT code, r²SCAN single point with electric field gradients, 2 runs (12 atoms, spin-polarised): 35 s (480 k-points) and 60 s (1,080 k-points) on 16 vCPUs (AMD EPYC).", "Our DFT code, r²SCAN single point (12 atoms, 480 k-points, spin-polarised): 52 s on 16 vCPUs (AMD EPYC).", "Together these used 39 vCPU-minutes."]}}